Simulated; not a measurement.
{"formula": "Sc10In3Sb3", "space_group": "P-62m", "property": "Mössbauer parameters", "of": {"nucleus": "121Sb"}, "method": {"name": "r²SCAN", "program": "dft", "known_error": "In our tests its isomer shifts missed 16 measured ones by 0.5 mm/s on average, and its quadrupole couplings missed 83 measured ones of various elements, three of them Sb's, by 10% in the median."}, "notes": ["The parameters are for atoms at rest. Velocities are for the γ ray of 37.13 keV. The coupling is eQVzz, for the ground level's tabulated quadrupole moment Q of −543 mb (Stone, IAEA, INDC(NDS)-0833, 2021).", "The hyperfine field rests on the calculated magnetic order, leaves out its orbital and dipolar parts, and isn't given as a value. At Sb in Pd₂MnSb it was 15% too large (Phys. Rev. C 13, OSTI 7362589).", "The isomer shift is against InSb, from the density at the nucleus by a straight line that is fitted to the measured shifts of 16 sites. In our tests that line put InSb itself at +0.47 mm/s, and not at zero. How well it ranks similar crystals hasn't been tested.", "Spin–orbit coupling is left out, which can move the gradients at and beside In and Sb. In our tests it moved some heavy elements' by next to nothing, and Bi's in Bi₂Se₃ by over half.", "The gradients are those of the magnetic state, whose order, uneven filling of the orbitals or slight distortion can give a site a gradient or an asymmetry that the structure's symmetry forbids."], "caution": "The crystal's structure or ground state is in some doubt; see the notes after the results.", "structure": {"cell": {"a": 8.416, "c": 6.088}, "sites": [["Sc", "3f", 0.2366, 0, 0], ["Sc", "3g", 0.7635, 0, 0.5], ["Sc", "4h", "1/3", "2/3", 0.2467], ["In", "3f", 0.6063, 0, 0], ["Sb", "3g", 0.3942, 0, 0.5]], "relaxed_in": "r²SCAN", "starting_structure": "a calculated one, made by putting other elements into a structure from the Materials Project or the Crystallography Open Database and relaxing it with the learned potential PET-OMat"}, "values": {"sites": {"Sb": {"isomer_shift_mm_per_s": 1.6, "quadrupole_coupling_mm_per_s": -4.28, "Vzz_1e21_V_per_m2": 9.77, "asymmetry": 0.02, "Vzz_axis": "along c", "contact_hyperfine_field_T": null}}}, "ground_state": {"method": "r²SCAN", "program": "dft", "energy_above_hull_meV_per_atom": 0, "magnetic_order": "ferromagnetic", "kind_of_order_is_decided_in_this_method": false}, "notes_on_the_results": {"notes": ["At Sb the calculation gives a contact hyperfine field of −3.5 T, counted as positive along the crystal's net spin moment.", "By Löwdin's projections, Sb's valence shell holds 1.55 s and 3.98 p electrons, of which the p orbital along the axis of Vzz holds 1.27 electrons, and the two across it 1.36 each on average. These counts move charge from anions to cations, so they compare only between sites with like neighbours, and to about 0.03 electron. In our tests an imbalance of under 0.2 electron followed the gradient poorly. In a few test crystals an s electron was worth about −19 mm/s of shift, and a p electron +1.", "The remaining notes are on the crystal's structure and ground state.", "The magnetic order is undecided, since a rougher run with opposed spins, which are slight within the atomic spheres, ended near or below parallel spins and wasn't followed up. DFT often gives a metal weak moments that the real one lacks, so this one's may not be real."]}, "run_times": {"this_property": ["r²SCAN single point with electric field gradients, 2 runs (16 atoms, spin-polarised): 67 s (288 k-points) and 1.9 min (704 k-points) on 16 vCPUs (AMD EPYC).", "r²SCAN single point (16 atoms, 288 k-points, spin-polarised): 78 s on 16 vCPUs (AMD EPYC).", "Together these used 70 vCPU-minutes."]}}